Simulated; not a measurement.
{"formula": "Ba2Pd2Bi", "space_group": "Immm", "property": "orbital make-up of the electronic states", "method": {"name": "r²SCAN+rVV10, with Löwdin's projections of the states", "program": "our DFT code", "known_error": "In our tests on 61 crystals, our DFT code and VASP agreed within 0.05 eV on a centre and 1 point on a share nine times in ten, but another choice of orbitals often changes a share by 10 to 60% of itself, and typically moves a centre by 0.1 eV, or by 0.3 for an early metal's d and 0.7 for a metal's p."}, "notes": ["Our DFT code projects the states on free atoms' orbitals, made orthogonal by Löwdin's method, and our own script averages over energy, so counts and shares are approximate.", "A shell's centre is the mean energy of the middle 80% of its filled states, over all its element's atoms, and its marks are the means around their 10% and 90% points. Its count includes its share of the bonds, so a formally empty shell has one too.", "Energies are from the Fermi level, and states are counted down to −12 eV, or −17 for Ba 5p, Bi 6s and Bi 6p. A shell may have gaps between its marks, so its centre is a mean and needn't be a level. Weight in a distant band can pull a mark far out, and the centre too.", "Densities of states are of both spins, and are converged to about 5%, except beside narrow peaks and in dips. Those at the Fermi level are averaged over about 0.1 eV, so beside a steep edge they take in its tail.", "The rest of the states lies in shells that aren't named, such as most elements' outer s, or in no orbital, as between the atoms. Most metals' empty p shells aren't projected on, so their neighbours' counts and shares take in part of that weight.", "The empty d shell of Ba is projected on for the shares, and not for the counts.", "The d shell of Ba is wide enough to take in part of the neighbours' states, so its weight at the Fermi level can be too high.", "These states are calculated without spin–orbit coupling, which would split Ba 5p and Bi 6p."], "structure": {"cell": {"a": 4.814, "b": 6.175, "c": 9.496}, "sites": [["Ba", "4i", 0, 0, 0.2947], ["Pd", "4g", 0, 0.2765, 0], ["Bi", "2b", 0, 0.5, 0.5]], "relaxed_in": "r²SCAN+rVV10", "starting_structure": "a calculated one from the Alexandria database"}, "values": {"filled_shells": {"Ba 5p": {"electrons_per_atom": 6.0, "centre_eV": -13.75, "lower_mark_eV": -14.2, "upper_mark_eV": -13.2}, "Pd 4d": {"electrons_per_atom": 9.6, "centre_eV": -2.52, "lower_mark_eV": -3.4, "upper_mark_eV": -1.5}, "Bi 6s": {"electrons_per_atom": 1.8, "centre_eV": -10.69, "lower_mark_eV": -11.4, "upper_mark_eV": -7.6}, "Bi 6p": {"electrons_per_atom": 4.2, "centre_eV": -2.29, "lower_mark_eV": -4.0, "upper_mark_eV": -0.5}}, "states_at_the_fermi_level_per_eV_per_atom": 0.46, "mean_states_per_eV_per_atom_in_ranges_from_the_fermi_level": {"−1.5 to 0 eV": 0.64, "−0.3 to 0 eV": 0.41, "0 to 0.3 eV": 0.45, "0 to 1.5 eV": 0.45}, "shares_at_the_fermi_level_percent": {"Ba 5d": 32, "Bi 6p": 25, "Pd 4d": 25, "Bi 6s": 1, "the rest": 17}, "states_at_the_fermi_level_per_eV_per_atom_of_its_element": {"Ba 5d": 0.36, "Pd 4d": 0.29, "Bi 6s": 0.03, "Bi 6p": 0.59}}, "ground_state": {"method": "r²SCAN+rVV10", "program": "our DFT code", "energy_above_hull_meV_per_atom": 78, "magnetic_order": "none"}, "notes_on_the_results": {"notes": ["Within 1.5 eV of the Fermi level the density of states, per eV and atom and averaged over about 0.1 eV, is highest (1.24) at −1.00 eV. It stays above half of that from −1.38 to −0.83 eV. Within 1.5 eV of the Fermi level it is lowest (0.12) at +0.65 eV."]}, "run_times": {"this_property": ["Our DFT code, r²SCAN+rVV10 single point with density of states, 2 runs (5 atoms, 9×9×9 k-mesh, 17×17×17 k-mesh for the density of states): 28 to 30 s each on 16 vCPUs (AMD EPYC).", "Of these, the runs added for the analysis of the shells (methods run: r²SCAN+rVV10) used 7.5 vCPU-minutes.", "Of these, the runs added for the analysis of the Fermi level (methods run: r²SCAN+rVV10) used 8.0 vCPU-minutes.", "A calculation may also rest on runs that weren't added for it."]}}